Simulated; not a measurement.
{"formula": "C8H5CuN2O2", "space_group": "P2_1/c", "property": "band gap under pressure", "method": {"name": "r²SCAN+rVV10, from cells of slightly less and more volume with the shape and atoms relaxed, at 0 K", "program": "dft", "known_error": "In our tests of r²SCAN on nine mostly stiff crystals without moments, the gap's dE/d ln V was on average 1.0 eV from the measured one and its dE/dP 7 meV per GPa, though a soft crystal's error per GPa can be many times that."}, "notes": ["Its molecules, chains or layers are only weakly bound to one another, so the modulus, and any slope per GPa, is rough.", "The remaining notes are on the crystal's structure and ground state.", "r²SCAN binds monovalent Cu in oxides too weakly against divalent Cu and the metal, by about 0.1 eV for each Cu atom in our test against measurement. So it makes Cu₂O unstable against CuO and Cu, though the real one is stable.", "r²SCAN+rVV10 puts Cu's and Ag's filled d levels too high, so such a compound's gap is typically 0.6 to 1.1 eV too narrow, and can close."], "values": {"gap_slope_with_pressure_meV_per_GPa": -94.7, "gap_slope_with_log_volume_eV": 1.8, "least_direct_gap_slope_with_log_volume_eV": 1.73, "hydrostatic_bulk_modulus_GPa": 19.0}, "structure": {"cell": {"a": 6.97, "b": 7.736, "c": 12.71, "beta": 101.94}, "sites": [["Cu", "4e", 0.0484, 0.0278, 0.0989], ["C", "4e", 0.1657, 0.0079, 0.3516], ["C", "4e", 0.1713, 0.7104, 0.0306], ["C", "4e", 0.2525, 0.0709, 0.4583], ["C", "4e", 0.2543, 0.5378, 0.0471], ["C", "4e", 0.3291, 0.2381, 0.4731], ["C", "4e", 0.3342, 0.0231, 0.6506], ["C", "4e", 0.4092, 0.2041, 0.0759], ["C", "4e", 0.4136, 0.1869, 0.6645], ["O", "4e", 0.1468, 0.099, 0.2685], ["O", "4e", 0.1654, 0.694, 0.6123], ["N", "4e", 0.1008, 0.7328, 0.4313], ["N", "4e", 0.1044, 0.6571, 0.8465], ["H", "4e", 0.0394, 0.7096, 0.7743], ["H", "4e", 0.3227, 0.1803, 0.9031], ["H", "4e", 0.3301, 0.5598, 0.2187], ["H", "4e", 0.4699, 0.0747, 0.0879], ["H", "4e", 0.4768, 0.232, 0.7448]], "relaxed_in": "r²SCAN+rVV10", "starting_structure": "a measured one from the Crystallography Open Database"}, "ground_state": {"method": "r²SCAN+rVV10", "program": "dft", "energy_above_hull_meV_per_atom": 239, "band_gap_eV": 0.75, "magnetic_order": "none"}, "notes_on_the_results": {"notes": ["With 2% less and more volume (steps of 0.02 in ln V), and the shape and atoms relaxed, the pressure changes by +0.42 and −0.34 GPa, which is a bulk modulus of 19.0 GPa. Each 1% of volume changes a by 0.63%, b by 0.11% and c by 0.33%, and the angles too.", "The r²SCAN+rVV10 gap changes by −37 meV when squeezed and by +35 meV when stretched, so dE/d ln V is 1.80 eV and dE/dP is −94.7 meV per GPa.", "The least direct gap changes by −35 meV when squeezed and by +34 meV when stretched, so its dE/d ln V is 1.73 eV and its dE/dP is −91.2 meV per GPa.", "The remaining notes are on the crystal's structure and ground state.", "Its volume ends 7% smaller than in the measured structure from which it began. The calculation leaves out thermal and zero-point expansion."]}, "run_times": {"this_property": ["r²SCAN+rVV10 relaxation in a fixed cell, 9 runs (72 atoms, 75 k-points): from 28 s (1 step) to 69 s (9 steps) on 16 vCPUs (AMD EPYC), summing to 7.4 min.", "r²SCAN+rVV10 single point with band energies, 3 runs (72 atoms, 36 k-points): from 27 s to 44 s (both of those: bands at 36 k-points) on 16 vCPUs (AMD EPYC), summing to 1.7 min.", "Together these used 2.4 vCPU-hours."]}}